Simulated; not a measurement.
{"formula": "Fe5Co", "space_group": "C2/m", "property": "relaxed structure and formation energy", "method": {"name": "r²SCAN", "program": "dft", "known_error": "On magnetic metals in our tests, it missed measured formation enthalpies by 0.08 eV per atom and volumes by 2% on average. Its competing phases and elements may have used one too. Put on one zero, their energies agreed within 0.13 meV per atom in nine of ten, but about one magnetic run in fifty ended in another state."}, "notes": ["A learned potential took the relaxation's first steps, and DFT finished it. No distortion of lower symmetry was looked for, except any that an order of spins or orbitals brings, so the crystal may be unstable against one.", "The hull is built from a list of measured and predicted phases of these elements, in the same method. Most of those were relaxed by a learned potential and then loosely by DFT, which in a few left the potential's cell as it was.", "In our tests the cohesive energies of 22 transition metals missed by 0.4 eV per atom on average, and a compound carries its elements' errors in proportion.", "The states at the Fermi level are averaged over about 0.1 eV.", "A label such as Fe1 counts that element's sites, in the structure's order.", "The formation energy is relative to ferromagnetic bcc Fe and ferromagnetic fcc Co (lower in r²SCAN than its usual form).", "r²SCAN puts the magnetic metals Cr, Fe and Co too low in energy beside many of their compounds, so one that has been made can seem unstable, most of all where that element is among its competing phases. In our tests, the formation energies of CoSb, Co₂P, Zr₂Co, HfCo₂, FeGe, FeSi and Cr₃Si lay about 0.1 to 0.2 eV per atom above measured ones, but those of Pt's alloys with Cr or Fe (CrPt₃, FePt, FePt₃ and Fe₃Pt) lay about as far below.", "r²SCAN can give a metal moments that are too large, or that the real one lacks, and can choose the wrong order."], "caution": "Some of these results are doubtful; see the notes after them.", "structure": {"cell": {"a": 9.03, "b": 2.843, "c": 5.699, "beta": 108.68}, "sites": [["Fe", "2a", 0, 0, 0], ["Fe", "4i", 0.3366, 0, 0.6653], ["Fe", "4i", 0.3347, 0, 0.1704], ["Co", "2c", 0, 0, 0.5]], "relaxed_in": "r²SCAN", "before_relaxation": {"source": "a calculated one from the Alexandria database", "space_group": "C2/m", "cell": {"a": 9.023, "b": 2.864, "c": 5.652, "beta": 108.37}, "sites": [["Fe", "2a", 0, 0, 0], ["Fe", "4i", 0.3345, 0, 0.6663], ["Fe", "4i", 0.3345, 0, 0.1682], ["Co", "2c", 0, 0, 0.5]]}}, "values": {"formation_energy_eV_per_atom": -0.09, "energy_above_hull_meV_per_atom": 1, "cohesive_energy_eV_per_atom": 4.77, "band_gap_eV": 0.0, "states_at_fermi_level_per_eV_per_atom": 0.5, "unenhanced_sommerfeld_coefficient_mJ_per_K2_per_mol_of_atoms": 1.18, "density_g_per_cm3": 8.1, "volume_Å3_per_atom": 11.55, "magnetic_order": "ferromagnetic", "kind_of_order_is_decided_in_this_method": true, "net_moment_μB_per_formula_unit": 15.05, "dimensions_of_bonding": 3, "is_polar": false, "nearest_neighbours_Å": {"Fe–Co": 2.44, "Fe–Fe": 2.46}, "neighbours": {"Fe1": "12 Fe (8 at 2.46 to 2.47 and 4 at 2.84 to 2.86 Å) and 2 Co at 2.85 Å", "Fe2": "3 Co (2 at 2.44 and 1 at 2.88 Å) and 11 Fe (6 at 2.46 to 2.49 and 5 at 2.81 to 2.88 Å)", "Fe3": "2 Co at 2.45 Å and 12 Fe (6 at 2.47 to 2.50 and 6 at 2.81 to 2.88 Å)", "Co": "12 Fe (8 at 2.44 to 2.45 and 4 at 2.85 to 2.88 Å) and 2 Co at 2.84 Å"}, "lowest_mixture_of_other_formulas": [{"formula": "Fe4Co", "space_group": "I4/mmm", "share_of_atoms": 0.833, "formation_energy_eV_per_atom": -0.109, "structure_is_from": "Alexandria"}, {"formula": "Fe", "share_of_atoms": 0.167}], "energy_above_that_mixture_meV_per_atom": 1}, "notes_on_the_results": {"notes": ["Another structure of this formula, one from Alexandria in space group Cmmm, lies 4 meV per atom above the crystal, which counts as a tie, and has nearly the same volume."]}, "run_times": {"relaxation_and_ground_state": ["The learned potential PET-OMat, first guess at the structure, which DFT may not use (6 atoms): 7 s on 4 vCPUs (Intel Xeon).", "r²SCAN single point, 2 runs (6 atoms): 9 s (120 k-points, spin-polarised) and 10 s (756 k-points, light settings) on 4 vCPUs (AMD EPYC).", "r²SCAN single point, 23 runs (spin-polarised): from 7 s (6 atoms, 756 k-points, light settings) to 29 s (12 atoms, 735 k-points) on 16 vCPUs (AMD EPYC), summing to 5.3 min.", "r²SCAN relaxation, 4 runs (spin-polarised): from 12 s (6 atoms, 540 k-points, 6 steps) to 32 s (12 atoms, 300 k-points, 6 steps) on 16 vCPUs (AMD EPYC), summing to 93 s.", "r²SCAN single point, 4 runs (spin-polarised, light settings): from 1.8 min (6 atoms, 756 k-points) to 4.0 min (12 atoms, 378 k-points) on 16 vCPUs (AMD EPYC), summing to 12 min.", "r²SCAN single point with band energies, 2 runs (6 atoms, 1,152 k-points, bands at 430 k-points, spin-polarised): 20 to 22 s each on 16 vCPUs.", "Together these used 5.4 vCPU-hours."]}}